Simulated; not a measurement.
{"formula": "FeTh8S17", "space_group": "C2/m", "property": "electric field gradients and quadrupole couplings", "method": {"name": "r²SCAN", "program": "dft", "known_error": "In our tests on 74 crystals, none a known magnet or with a U, 83 quadrupole couplings lay typically 10% from the measured ones, but small ones can be far off, and in four salts with nearly degenerate d orbitals Fe's Mössbauer splittings were mostly 1.6 to 3 times too large."}, "notes": ["The gradients are for atoms at rest. Vzz is the tensor's principal value of largest size. A coupling is the size of eQVzz/h, for the isotope's tabulated quadrupole moment Q (Stone, IAEA, INDC(NDS)-0833, 2021). A site's number counts its element's sites in the structure's order.", "Spin–orbit coupling is left out, which can move the gradients at and beside Th. In our tests it moved some heavy elements' by next to nothing, and Bi's in Bi₂Se₃ by over half.", "We haven't compared a gradient at Th1, Th2 and Th3 with measurement, so the known error doesn't cover it.", "The gradients are those of the magnetic state, whose order, uneven filling of the orbitals or slight distortion can give a site a gradient or an asymmetry that the structure's symmetry forbids. Where it makes a site's atoms differ, the largest is given. An NQR line leaves out the hyperfine field of that order, which would split it.", "The remaining notes are on the crystal's structure and ground state.", "r²SCAN can choose the wrong magnetic order, or give one to a crystal that really has none."], "caution": "Some of these results are doubtful; see the notes after them.", "structure": {"cell": {"a": 13.717, "b": 8.658, "c": 10.725, "beta": 100.96}, "sites": [["Fe", "2a", 0, 0, 0], ["Th", "4i", 0.2048, 0, 0.4535], ["Th", "4i", 0.3132, 0, 0.9755], ["Th", "8j", 0.055, 0.2442, 0.7065], ["S", "2c", 0, 0, 0.5], ["S", "4i", 0.0602, 0, 0.2257], ["S", "4i", 0.2056, 0, 0.7195], ["S", "4i", 0.3058, 0, 0.2444], ["S", "4i", 0.4768, 0, 0.8315], ["S", "8j", 0.1274, 0.3032, 0.471], ["S", "8j", 0.1327, 0.1922, 0.9683]], "relaxed_in": "r²SCAN", "starting_structure": "a guess, made by putting other elements into another crystal's structure, and relaxing or resizing it with learned potentials"}, "values": {"sites": {"Fe": {"Vzz_1e21_V_per_m2": 17.2, "asymmetry": 0.29}, "Th1": {"Vzz_1e21_V_per_m2": -10.8, "asymmetry": 0.2, "isotope": "229Th", "quadrupole_coupling_size_MHz": 812, "highest_NQR_line_MHz": 242}, "Th2": {"Vzz_1e21_V_per_m2": -9.81, "asymmetry": 0.49, "isotope": "229Th", "quadrupole_coupling_size_MHz": 738, "highest_NQR_line_MHz": 212}, "Th3": {"Vzz_1e21_V_per_m2": 9.52, "asymmetry": 0.87, "isotope": "229Th", "quadrupole_coupling_size_MHz": 716, "highest_NQR_line_MHz": 193}, "S1": {"Vzz_1e21_V_per_m2": 1.02, "asymmetry": 0.07, "Vzz_axis": "at 78° to its shortest bond (to Th)", "isotope": "33S", "quadrupole_coupling_size_MHz": 1.71, "highest_NQR_line_MHz": 0.853}, "S2": {"Vzz_1e21_V_per_m2": 1.43, "asymmetry": 0.96, "Vzz_axis": "at 25° to its shortest bond (to Fe)", "isotope": "33S", "quadrupole_coupling_size_MHz": 2.4, "highest_NQR_line_MHz": 1.37}, "S3": {"Vzz_1e21_V_per_m2": 1.49, "asymmetry": 0.44, "Vzz_axis": "along b", "isotope": "33S", "quadrupole_coupling_size_MHz": 2.5, "highest_NQR_line_MHz": 1.29}, "S4": {"Vzz_1e21_V_per_m2": -1.86, "asymmetry": 0.55, "Vzz_axis": "at 58° to its shortest bond (to Th)", "isotope": "33S", "quadrupole_coupling_size_MHz": 3.12, "highest_NQR_line_MHz": 1.64}, "S5": {"Vzz_1e21_V_per_m2": 0.72, "asymmetry": 0.46, "Vzz_axis": "along its bonds to S and Th", "isotope": "33S", "quadrupole_coupling_size_MHz": 1.21, "highest_NQR_line_MHz": 0.624}, "S6": {"Vzz_1e21_V_per_m2": -1.68, "asymmetry": 0.78, "Vzz_axis": "at 37° to its shortest bond (to Th)", "isotope": "33S", "quadrupole_coupling_size_MHz": 2.82, "highest_NQR_line_MHz": 1.55}, "S7": {"Vzz_1e21_V_per_m2": 2.14, "asymmetry": 0.54, "Vzz_axis": "at 15° to its shortest bond (to Fe)", "isotope": "33S", "quadrupole_coupling_size_MHz": 3.59, "highest_NQR_line_MHz": 1.88}}}, "ground_state": {"method": "r²SCAN", "program": "dft", "energy_above_hull_meV_per_atom": 7, "magnetic_order": "antiferromagnetic"}, "notes_on_the_results": {"notes": ["By Löwdin's projections, S4's p orbital along the axis of Vzz holds 1.57 electrons, and the two across it 1.54 each on average; S6's p orbital along the axis of Vzz holds 1.55 electrons, and the two across it 1.55 each on average; S7's p orbital along the axis of Vzz holds 1.57 electrons, and the two across it 1.57 each on average. These counts move charge from anions to cations, so they compare only between sites with like neighbours, and to about 0.03 electron. In our tests an imbalance of under 0.2 electron followed the gradient poorly.", "Where the asymmetry is near 1, Vzz's sign and axis say little.", "The remaining notes are on the crystal's structure and ground state.", "Without a U, the gap in r²SCAN of a compound with moments on an open d shell can be several times too narrow."]}, "run_times": {"this_property": ["r²SCAN single point with electric field gradients (52 atoms, 36 k-points, spin-polarised): 70 s on 16 vCPUs (AMD EPYC).", "r²SCAN single point (52 atoms, 36 k-points, spin-polarised): 1.8 min on 16 vCPUs (AMD EPYC).", "Together these used 47 vCPU-minutes."]}}